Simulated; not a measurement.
{"formula": "ZnP2O6", "space_group": "Cc", "property": "large polarons", "method": {"name": "r²SCAN, by Fröhlich's model and Feynman's solution of it, from the band masses, the Born charges and the vibrations at Γ", "program": "dft", "known_error": "In our tests on six simple semiconductors and halides, the electrons' coupling lay within 20% of the value that follows from measurements in five (listed by Devreese, arXiv:cond-mat/0004497) and was half of it in CuCl (whose measured phonon we took from memory), and holes, edges of d or f bands and compounds of Pb, Bi or Po weren't tested."}, "notes": ["Masses are in electron masses, at the polar phonons' energy from each band edge, and α is the Fröhlich coupling. The model leaves out short-range forces, which can trap a carrier whatever its α.", "Here k is in the reciprocal vectors of the cell that is given.", "The remaining notes are on the crystal's structure and ground state.", "A real form can lie above another if it is made at high pressure or temperature. DFT can also misrank two forms, as r²SCAN puts rutile above anatase, and hcp Co above bcc.", "The gap in r²SCAN is typically 20 to 30% too narrow, by our tests."], "caution": "Some of these results are doubtful; see the notes after them.", "structure": {"cell": {"a": 7.658, "b": 7.628, "c": 16.346, "beta": 92.07}, "sites": [["Zn", "4a", 0, 0.0993, 0], ["Zn", "4a", 0.0896, 0.1937, 0.2155], ["P", "4a", 0.176, 0.2105, 0.7435], ["P", "4a", 0.1893, 0.4806, 0.3554], ["P", "4a", 0.4108, 0.0176, 0.9727], ["P", "4a", 0.4153, 0.2705, 0.108], ["O", "4a", 0.0016, 0.4328, 0.3895], ["O", "4a", 0.0361, 0.3027, 0.6817], ["O", "4a", 0.1177, 0.0316, 0.7657], ["O", "4a", 0.1542, 0.3242, 0.8235], ["O", "4a", 0.2195, 0.3607, 0.2857], ["O", "4a", 0.2204, 0.0371, 0.9563], ["O", "4a", 0.2331, 0.2084, 0.1201], ["O", "4a", 0.3212, 0.4926, 0.4238], ["O", "4a", 0.3515, 0.2314, 0.7088], ["O", "4a", 0.4501, 0.4618, 0.0974], ["O", "4a", 0.478, 0.1515, 0.506], ["O", "4a", 0.4881, 0.1711, 0.0307]], "relaxed_in": "r²SCAN", "starting_structure": "a measured one from the Crystallography Open Database"}, "values": {"electron_frohlich_coupling": null, "electron_polaron_binding_meV": null, "electron_polaron_mass_m_e": null, "hole_frohlich_coupling": null, "hole_polaron_binding_meV": null, "hole_polaron_mass_m_e": null, "mean_longitudinal_polar_phonon_meV": null}, "ground_state": {"method": "r²SCAN", "program": "dft", "energy_above_hull_meV_per_atom": 15, "magnetic_order": "none"}, "notes_on_the_results": {"notes": ["A polar vibration is so soft that the coupling depends on small errors in the forces. The lowest polar one lies at 25 cm⁻¹, and its kinetic energy is 77% O and 17% Zn. Adding (2.5 meV)² to the square of each vibration's energy changes the coupling by more than our limit of 8%.", "ε∞ is 2.48 and ε₀ is 6.24, and 1/ε∞ − 1/ε₀, as a mean over directions, is 0.242. The longitudinal polar modes that screen most lie between 12 and 164 meV. One mean stands for them only roughly. Of all this, only ε∞ counts as a value.", "Electrons, at Γ: the conductivity mass is 0.52, and α uses ⟨√m⟩² = 0.52. Summed over the polar modes, α is 3.38, and with a mean phonon of 49 meV the length √(ħ/2mω) is 12.3 Å. The polaron is bound by 172 meV, and its mass is 1.1. None of these numbers for the electrons counts as a value, since they rest on that soft vibration.", "Holes, at Γ: the conductivity mass is 0.83, and α uses ⟨√m⟩² = 12. Summed over the polar modes, α is 15.64, and with a mean phonon of 50 meV the length √(ħ/2mω) is 2.6 Å. The polaron is bound by 1430 meV, and its mass is 78. With the band's anisotropy, the coupling is taken to add to the polaron's mass as α = 9.68 would in a round band. By direction and band, the masses run from about 3.8 to 53 or more, so one mass stands for them only roughly. The polaron's binding and mass are unsure, since so strongly coupled a carrier may well trap itself and hop, which a large polaron's model doesn't describe. None of these numbers for the holes counts as a value, since they rest on that soft vibration, and since in some directions their band turns back short of the energy at which its mass is fitted, which can make the conductivity mass several times too light, and since in r²SCAN another valley at the zone-boundary point k = (1, 0, 0), or a flat stretch of the band, lies within 0.05 eV of their edge, and the model leaves that out.", "The lowest vibration at Γ, at 25 cm⁻¹, is too near zero to tell whether the crystal would distort.", "The remaining notes are on the crystal's structure and ground state.", "The crystal lies 15 meV per atom above another structure of this formula, a measured one (COD 1007095) in space group C2/c."]}, "run_times": {"this_property": ["r²SCAN DFPT Γ-point phonons, permittivity and Born charges with their ground state (36 atoms, 18 k-points, further k-points of its own for the field's response): 98 s on 16 vCPUs (AMD EPYC).", "r²SCAN single point with band energies (36 atoms, 18 k-points, bands at 105 k-points): 39 s on 16 vCPUs (AMD EPYC).", "r²SCAN single point with band energies, 3 runs (36 atoms, 18 k-points, bands at 5 k-points): 27 to 40 s each on 4 vCPUs (Intel Xeon), summing to 95 s.", "Together these used 43 vCPU-minutes."]}}